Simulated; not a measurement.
{"formula": "Pt2Se3S", "space_group": "P-3m1", "property": "band gap", "method": {"name": "HSE06, without phonons or spin–orbit coupling, but for the values that name the coupling", "program": "dft", "known_error": "In our tests on nine compounds of Pd, Pt or Ir without moments, none an oxide, fluoride or chloride, HSE06 missed the measured gap by 0.3 eV on average, either way."}, "notes": ["HSE06's band edges were sought on its k-mesh, at points where the ground state's bands lie at or near their edges, and where its own levels pointed to a narrower gap. So a place that symmetry doesn't fix is usually taken from those bands, and is only rough.", "The change that spin–orbit coupling makes to the gap is from HSE06 made self-consistent with it.", "Coordinates of k are in the reciprocal axes of the conventional cell."], "structure": {"cell": {"a": 7.353, "c": 5.3}, "sites": [["Pt", "1a", 0, 0, 0], ["Pt", "3e", 0.5, 0, 0], ["Se", "6i", 0.166, 0.834, 0.2529], ["S", "2d", "1/3", "2/3", 0.7886]], "relaxed_in": "r²SCAN+rVV10", "starting_structure": "a calculated one from the Alexandria database"}, "values": {"band_gap_eV": 0.33, "gap_type": "indirect", "valence_top_at": "Γ", "conduction_bottom_at": "near k = (0.43, 0, 0.31)", "least_direct_gap_eV": 0.86, "least_direct_gap_at": "near k = (0, 0.35, 0.15)", "band_gap_with_spin_orbit_eV": 0.36, "least_direct_gap_with_spin_orbit_eV": 0.88}, "ground_state": {"method": "r²SCAN+rVV10", "program": "dft", "energy_above_hull_meV_per_atom": 4, "band_gap_eV": 0.07, "band_gap_with_spin_orbit_eV": 0.1, "magnetic_order": "none"}, "run_times": {"this_property": ["HSE06 single point with band energies, 4 runs (12 atoms): from 17 s (18 k-points, bands at 2 k-points) to 73 s (80 k-points, bands at 14 k-points) on 16 vCPUs (AMD EPYC), summing to 3.4 min.", "HSE06 single point (12 atoms, 80 k-points): 53 s on 16 vCPUs (AMD EPYC).", "HSE06+SOC single point with band energies (12 atoms, 18 k-points, bands at 2 k-points): 94 s on 32 vCPUs (AMD EPYC).", "Together these used 2.0 vCPU-hours."]}}